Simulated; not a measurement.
{"formula": "HfPt2Cu", "space_group": "Pmmn", "property": "plasma frequency and Fermi velocity", "method": {"name": "r²SCAN", "program": "The DFT code and BoltzTraP2 26.3.1", "known_error": "In our tests on 28 metals, its plasma frequencies missed the measured ones by 13% in the median and were mostly too high, most of all in the magnets Fe and FeSn, at 1.7 and 2.6 times the measured."}, "notes": ["BoltzTraP2 interpolated the bands from 288 irreducible k-points. The sums over the Fermi surface are at 300 K, without spin–orbit coupling. The plasma frequency is Drude's, unscreened. All electrons are taken to have one mean free path λ, which isn't calculated. Correlations that make electrons heavier are left out."], "values": {"plasma_frequency_eV": 5.23, "rms_fermi_velocity_1e5_m_per_s": 6.66, "resistivity_times_mean_free_path_1e-16_ohm_m2": 13.0, "lowest_plasma_frequency_eV": 3.85, "highest_plasma_frequency_eV": 6.28, "resistivity_times_mean_free_path_along_best_axis_1e-16_ohm_m2": 9.48, "resistivity_times_mean_free_path_along_worst_axis_1e-16_ohm_m2": 21.8}, "structure": {"origin_choice": 2, "cell": {"a": 4.577, "b": 5.578, "c": 4.854}, "sites": [["Hf", "2a", 0.25, 0.25, 0.1625], ["Pt", "4e", 0.25, 0.0006, 0.6795], ["Cu", "2b", 0.25, 0.75, 0.1888]], "relaxed_in": "r²SCAN", "starting_structure": "a calculated one from the Alexandria database"}, "ground_state": {"method": "r²SCAN", "program": "dft", "energy_above_hull_meV_per_atom": 0, "magnetic_order": "none"}, "notes_on_the_results": {"notes": ["The plasma frequency is 6.28 eV along a, 5.27 along b and 3.85 along c, with a root mean square of 5.23. On their own k-mesh, these sums have 0.37 states per eV and atom at the Fermi level.", "The resistivity times λ is 9.48 × 10⁻¹⁶ Ω m² along a, 12.7 along b and 21.8 along c, with a harmonic mean of 13.0."]}, "run_times": {"this_property": ["r²SCAN single point with band energies (8 atoms, 360 k-points, bands at 108 k-points): 51 s on 4 vCPUs (Intel Xeon).", "r²SCAN single point with band energies, 2 runs (8 atoms, 360 k-points): 7 s (bands at 288 k-points) and 55 s (bands at 320 k-points) on 16 vCPUs.", "BoltzTraP2, band interpolation and Boltzmann transport, 2 runs (8 atoms, 5 bands): 6 s (108 irreducible k-points) and 6 s (288 irreducible k-points) on 4 vCPUs (AMD EPYC).", "Together these used 21 vCPU-minutes."]}}